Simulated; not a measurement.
{"formula": "ScRu2Si", "space_group": "P4/mmm", "property": "Mössbauer parameters", "of": {"nucleus": "99Ru"}, "method": {"name": "r²SCAN", "program": "dft", "known_error": "In our tests its isomer shifts missed 11 measured ones by 0.06 mm/s on average, of a range of 1.9."}, "notes": ["The parameters are for atoms at rest. Velocities are for the γ ray of 89.4 keV. The coupling is eQVzz, for the excited level's tabulated quadrupole moment Q of +231 mb (Stone, IAEA, INDC(NDS)-0833, 2021).", "The isomer shift is against Ru metal, from the density at the nucleus by a straight line that is fitted to the measured shifts of 11 sites. Four of those are complex ions, which we calculated in salts of our own choice. We haven't compared this nucleus's calculated couplings with measured ones."], "structure": {"cell": {"a": 4.254, "c": 3.095}, "sites": [["Sc", "1a", 0, 0, 0], ["Ru", "2e", 0, 0.5, 0.5], ["Si", "1c", 0.5, 0.5, 0]], "relaxed_in": "r²SCAN", "starting_structure": "a calculated one from the Alexandria database"}, "values": {"sites": {"Ru": {"isomer_shift_mm_per_s": -0.39, "quadrupole_coupling_mm_per_s": -0.38, "Vzz_1e21_V_per_m2": -4.88, "asymmetry": 0.11, "Vzz_axis": "at right angles to c"}}}, "ground_state": {"method": "r²SCAN", "program": "dft", "energy_above_hull_meV_per_atom": 30, "magnetic_order": "none"}, "notes_on_the_results": {"notes": ["By Löwdin's projections, Ru's d orbitals hold 7.57 electrons, and dxy + dx²−y² − (dxz + dyz)/2 − dz² is +0.09, with z along the axis of Vzz. These counts move charge from anions to cations, so they compare only between sites with like neighbours, and to about 0.03 electron. A positive imbalance makes Vzz more positive, but uneven p orbitals, which aren't counted, often outweigh it."]}, "run_times": {"this_property": ["r²SCAN single point with electric field gradients (4 atoms, 16,900 k-points): 17 s on 16 vCPUs (Intel Xeon).", "r²SCAN single point with electric field gradients (4 atoms, 7,056 k-points): 25 s on 4 vCPUs (Intel Xeon).", "r²SCAN single point (4 atoms, 3,630 k-points): 19 s on 4 vCPUs (Intel Xeon).", "Together these used 7.5 vCPU-minutes."]}}